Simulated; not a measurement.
{"title": "Selective deposition: MoF₆ [molybdenum hexafluoride] on a layer of the inhibitor hexyne [3-hexyne] on bare TiN(100)", "layer": {"each_molecule_binds_by": "hexyne → C₆H₉* + ½ H₂", "molecules_in_the_full_cell": 5, "molecules_per_nm2": 2.8, "note": "The layer is taken as given here, whether or not it would form and last at a process's temperature."}, "notation": "A star marks what is bound to the surface, and an inhibitor's group is written as its formula in square brackets.", "series": [{"series": "Selective deposition: MoF₆ [molybdenum hexafluoride] on a layer of hexyne [3-hexyne] on each surface", "what_changes": "the surface"}, {"series": "Selective deposition: each precursor on a layer of hexyne [3-hexyne] on bare TiN(100)", "what_changes": "the precursor"}, {"series": "Selective deposition: MoF₆ [molybdenum hexafluoride] on a layer of each inhibitor on bare TiN(100)", "what_changes": "the inhibitor"}], "method": {"slab": "The slab was cut from the bulk crystal, with 4 atomic layers. The lowest 2 are held at the bulk's places. Its pattern was then repeated in a wider cell. Learned potentials proposed the layer's packing. For this record DFT relaxed all but the 80 held atoms of the slab's 235 (Ti₈₀C₃₀H₄₅N₈₀), in a periodic cell of 13.36 by 13.36 Å at 90° (1.78 nm²) that is 25 Å high. Those atoms and that height are the full layer's.", "dft": "Plane-wave PAW DFT, with a cutoff of 570 eV (around which the plane waves fade out), a 2×2 mesh of k-points shifted from Γ by 0.5 and 0.5 of a step, Gaussian smearing of 0.2 eV and a dipole correction. Each gas is one molecule in a box, at the same cutoff. Structures were converged on r²SCAN+rVV10's own forces, to 0.05 eV/Å, or at worst 0.1, unless a doubt says otherwise, by our optimiser, in which a learned potential only chooses the next point. Each energy is then a single point with a search for lower electronic states, magnetic ones included. The values in optB88-vdW and rev-vdW-DF2 are such single points on r²SCAN+rVV10's structures, and not those methods' own minima or saddles.", "search": "The structures were proposed by the potential PET-MAD (PET-MAD-S 1.6, learned from r²SCAN without spin), with D3(BJ) added. For binding, the whole precursor was dropped on the layer from up to 24 starts, and the lowest were briefly annealed with the layer. A reaction's own start counts as bound too, unless the potential's way in to it has a hump that would hinder it. A lower start behind such a hump is noted, or listed as a reaction if it binds by over 1.8 eV. Each search's energies count from the lowest, in DFT, of a few forms of the layer alone, among them any lower one that it had itself made. These reactions were searched, unless a note says otherwise: the sort that is fastest on the clean face and up to two others, at the roomiest places that the layer leaves, and the likeliest of a few sorts of attack on the inhibitor. For each, the precursor was lowered into the layer from up to 24 starts, held with its bonds half made, and annealed. The lowest structures were climbed to saddles, or scanned along those bonds. Where the top was low, the precursor was also drawn back out by stages, to look for a higher point on its way in. DFT then converged the best path's top and its products, but didn't follow the path between them. A saddle has a negative curvature in DFT along the reacting bonds, and may have soft unstable motions besides. Where none was reached, the top is a structure that springs held, without the springs' energy, which can lie above or below the true saddle. Where the way in has a top too, the values are for the one whose free energy at 500 K is estimated to be higher, and each rate takes whichever is higher by its own method and temperature. A second learned potential also annealed some of the best structures, and its structure is used where DFT found that clearly lower. A lower pose or path, or another reaction altogether, may exist.", "warnings": "The optimiser's points go through the program's interface for dynamics, which can warn of a trajectory's energy whenever the search jumps to an unrelated structure. A real change of electronic state at a given structure shows against its single point, and is then listed as a doubt.", "states": "All of these are r²SCAN+rVV10's, unless a key names another method. An atom's number is its place in the cell, and a bonded neighbour is any atom within about 1.3 times the sum of the covalent radii, which at a saddle can be a mere contact. Energies count from the surface before the step, with any arriving gas far away. Atoms' moments are Hirshfeld's. The dipole is the whole cell's, and is positive where its positive end is on top. The room above a site is the mean distance to the inhibitors' nearest heavy atom from points 1.5, 3 and 4.5 Å above it, each counted up to 6 Å. Positions are those of the precursor and the atoms that hold it, with the vacuum along +z.", "rates": "Rates are by transition-state theory, from each named method's energies on r²SCAN+rVV10's structures, with a value for each temperature. The spread is the range of the methods' logarithms. rev-vdW-DF2 and optB88-vdW are close kin, so their agreement shows little. Gases are ideal, with their translation, rigid rotation, symmetry number and spin. Vibrations from the clean face are r²SCAN+rVV10's harmonic ones for the same sort of state without the inhibitor, so they leave out any entropy that crowding takes. Estimated vibrations come from a rule of ours, which turns a gas's rigid motions into soft vibrations and is fitted to calculated ones, so their prefactors are only typical ones. On 919 calculated states, most of them outside that fit, it misses the free energy's thermal part by 12% on average (about 13-fold in a rate at 280 °C), and by far more with bulky ligands, so it's shifted to match a like calculated state where there is one. Every site is taken to cover 0.2 nm², to match the calculated one, to ignore its neighbours and to trap each molecule that strikes it while it's empty. Desorption follows from that by detailed balance. “At once” marks a constant over kT/h, about 10¹³ s⁻¹, where this theory fails and no spread is given. A reaction's rate is how fast an unreacted site is converted for good, if that were its only reaction. A product can fall back until its by-product leaves, or until a further step uses it up, which is assumed to take a second. Only the time that a site spends unreacted is counted, so a rate can exceed that step's. The rate includes the wait for a molecule, so it can't exceed the collisions, and methods that all reach that limit may still differ on the barrier. Tunnelling, other conformers and a weakly bound molecule's free gliding are left out, so the spread isn't the whole error. These are single steps on an ideal face, and not rates of growth."}, "known_errors": ["This method's transition states missed our check against measurements: r²SCAN+rVV10 put 18 of 19, mostly of small molecules on silicon and metals, lower against the gas than experiments do, and was off by 0.38 eV on average (76% of their mean size, or 3.7 decades in a rate at 250 °C), and rev-vdW-DF2 by 0.30 eV (59%). A second check judged r²SCAN+rVV10's mean errors by pass marks that we fixed beforehand. Its measurements are mostly of small molecules, and its desorptions mostly of weakly bound ones, near 200 K. The 55 free-energy barriers to desorption from metals were 22% off, mostly too high, which passes, but is no better than guessing one value for all (rev-vdW-DF2 was 30% off, mostly too low, and misses). Without Au and Ag r²SCAN+rVV10's error is 32%, which would miss. The 31 on bare oxides and graphite were 18% off, which passes (rev-vdW-DF2 was 29% off, and misses). The 20 prefactors of desorption were 1.5 decades off, mostly too high, which only just passes, but is no better than guessing one value for all. The 16 free-energy barriers to a first reaction on metals were 26% off, mostly too low, which misses (rev-vdW-DF2 was 26% off, mostly too low, and misses). The 14 free-energy barriers to a layer's decomposition on metals were 51% off, mostly too high, which misses, and is no better than guessing one value for all (rev-vdW-DF2 was 50% off, and misses). The worst was four times too high, in a perfect layer that left its fragments no free site, and 3 more layers gave no value. The 10 chances that a precursor reacts at a collision were 4.2 decades off, too high in 8, which misses, and is no better than guessing one value for all (rev-vdW-DF2 was 4.0 decades off, too high in 8, and misses). About half of those references are our estimates from the dose that saturates a face, whereas the calculation is for its best site. The 12 chances that H₂ or CH₄ reacts at a collision with a metal were 1.6 decades off, too high in 12, which passes (rev-vdW-DF2 was 1.0 decades off, too high in 10, and passes). The 43 full layers' densities were 27% off, which misses. On metals the outcome was right for 42 of 43 molecules that react on heating, and 18 of 27 that leave whole, which misses. Another 5 of its slowest cases hadn't ended. No rate was checked for a precursor of Mo, Ru or Hf, on a native oxide, or for any precursor on a layer.", "The layer is one packing in a small periodic cell, on an ideal slab, and a missing molecule repeats in every cell. A real layer has a range of gaps, and boundaries and dirt, and can spread aside to make room. A co-reactant can also change it, as by hydrolysing a silane's remaining ligands. So these numbers don't say whether a real film grows. No barrier in a layer has been checked against a measurement.", "Forty cases on layers were searched again, from another seed and with twice the effort. In r²SCAN+rVV10, 76 bound states moved by 0.06 eV on average (5% of the binding), and three were lower by 0.2 to 0.9 eV. 126 reactions' tops moved by 0.15 eV (13% of their mean distance from the gas's level): 12 were lower by 0.2 to 1.3 eV, and 14 higher by 0.2 to 1.0. So the fastest rate at 250 °C moved over a hundredfold on 17 of 75 faces. Both searches share their potentials and their rules for sites, and can miss the same path.", "Outside the rates, energies are electronic ones, extrapolated to no smearing, with no zero-point, thermal or entropy terms and no spin–orbit coupling. They hold for this slab and coverage, and the slab's size wasn't varied for this case.", "These are calculated steps on ideal slabs, and no forecast of whether or where a film grows, even where the methods agree. A rule that we built on such steps called 22 of 50 published cases of selective deposition rightly (44%), where always saying “no selectivity” gets 25."], "on_the_full_layer": {"doubts": ["Some of these results are doubtful; see the notes after them."], "the_layer_alone": {"room_above_the_roomiest_site_Å": 3.0, "work_function_eV": 3.19, "dipole_e_Å": -0.67}, "binding": {"doubts": ["Some of these results are doubtful; see the notes after them."], "value": {"quantity": "adsorption energy of the whole precursor, which is negative where it binds", "eV": {"r²SCAN+rVV10": -4.06, "optB88-vdW": -3.24, "rev-vdW-DF2": -2.75}, "agreement": "The slab's 3 methods with dispersion agree on the sign, and span 1.31 eV, or 32% of r²SCAN+rVV10's value."}, "held_by": "bonding of its F to the face's Ti", "shortest_distances_Å": {"its F to the face's Ti": 1.97}, "height_of_its_Mo_above_the_undisturbed_layer's_highest_heavy_atom_Å": -1.7, "bader_charge_of_the_bound_molecule_e": -1.68, "notes": ["optB88-vdW's values are less sure, since the program warned of the bound precursor and the layer alone (density in vacuum).", "rev-vdW-DF2's values are less sure, since the program warned of the bound precursor and the layer alone (density in vacuum)."], "notes_on_the_results": {"doubts": ["The program warned of the electronic state or energy of the bound precursor (density in vacuum)."]}}, "reactions": [{"sort": "scission of its Mo–F bond", "equation": "MoF₆ → MoF₅* + F*", "outcome": "Its products lie above any top that was found, so it rises to them.", "doubts": ["Some of these results are doubtful; see the notes after them."], "values": [{"quantity": "reaction energy with all the products on the surface, from the layer and the gas apart", "eV": {"r²SCAN+rVV10": -3.75, "optB88-vdW": -3.24, "rev-vdW-DF2": -2.84}, "agreement": "The slab's 3 methods with dispersion agree on the sign, and span 0.91 eV, or 24% of r²SCAN+rVV10's value."}], "notes": ["optB88-vdW's values are less sure, since the program warned of the products on the surface and the layer alone (density in vacuum).", "rev-vdW-DF2's values are less sure, since the program warned of the reaction's top, the products on the surface and the layer alone (density in vacuum)."], "states": [{"state": "the products on the surface", "energy_eV": -3.75, "lengths_Å": {"Mo236–F238": 3.12, "F238–Ti121": 1.81}, "height_of_its_Mo_above_the_undisturbed_layer's_highest_heavy_atom_Å": -1.3, "bonded_neighbours_Å": {"Ti121": "F238 1.81, N156 2.12, N157 2.12, N151 2.13, N150 2.15, N101 2.20", "Mo236": "F242 1.84, F240 1.88, F239 1.91, F237 2.13, F241 2.22, C223 1.91", "F238": "Ti121 1.81"}, "bader_charges_e": {"Ti121": 2.06, "Mo236": 2.44, "F238": -0.69}, "moments_muB": {"cell": 0.39, "Ti121": 0.0, "Mo236": 0.39, "F238": 0.0}, "work_function_eV": 4.22, "dipole_e_Å": -1.7}], "positions_Å": {"the products on the surface": "N101 -0.01 0.00 10.27; Ti121 0.01 0.01 12.47; Ti123 -1.32 -3.99 12.39; Ti132 -2.66 -1.34 12.42; N150 -2.03 0.69 12.34; N151 0.68 2.02 12.32; N156 -0.64 -2.00 12.29; N157 2.02 -0.67 12.37; C223 0.64 -2.39 15.35; Mo236 -1.16 -2.30 15.98; F237 -2.34 -1.50 14.39; F238 -0.08 0.08 14.27; F239 -0.60 -2.97 17.67; F240 -2.62 -3.43 16.30; F241 -1.25 -3.82 14.36; F242 -1.46 -0.68 16.80"}, "notes_on_the_results": {"doubts": ["The program warned of the electronic state or energy of the products on the surface (density in vacuum)."]}}], "not_searched": ["No further reaction was searched, since in the learned potential the precursor reacts freely with the face itself."], "note_on_the_rates": "The bound precursor hardly leaves at these temperatures, so its metal is taken up however slowly it then reacts.", "rates": {"celsius": [250, 400, 550], "gas_pressure_Pa": 10, "log10_collisions_with_a_site_per_second": [4.2, 4.1, 4.1], "the_whole_molecule": {"vibrations": "estimated", "entropy_of_adsorption_J_per_mol_K_at_400_C_and_1_bar": -170, "desorption": {"log10_prefactor_per_second_at_400_C": 16.8, "arrhenius_activation_energy_eV_at_400_C": {"r²SCAN+rVV10": 3.93, "rev-vdW-DF2": 2.63, "optB88-vdW": 3.11}, "log10_rate_constant_per_second": {"r²SCAN+rVV10": [-21.1, -12.6, -7.3], "rev-vdW-DF2": [-8.6, -2.9, 0.7], "optB88-vdW": [-13.2, -6.5, -2.3], "spread": [12.5, 9.7, 8.0]}}, "log10_share_of_sites_taken_if_it_did_not_react": {"r²SCAN+rVV10": [0.0, 0.0, 0.0], "rev-vdW-DF2": [0.0, 0.0, 0.0], "optB88-vdW": [0.0, 0.0, 0.0], "spread": [0.0, 0.0, 0.0]}}, "reactions": [{"equation": "MoF₆ → MoF₅* + F*", "note": "Its energy rises all the way to its products, with no transition state. By r²SCAN+rVV10 at 250 °C its product mostly falls back, so its rate rests on the assumed further step, and would be higher if that is quicker.", "vibrations": "from the clean face and estimated", "log10_rate_of_first_reaching_its_product_per_site_per_second": {"r²SCAN+rVV10": [4.2, 4.1, 4.1], "rev-vdW-DF2": [4.2, 4.1, 4.1], "optB88-vdW": [4.2, 4.1, 4.1], "spread": [0.0, 0.0, 0.0]}, "log10_rate_per_site_per_second": {"r²SCAN+rVV10": [-2.9, -2.3, -1.9], "rev-vdW-DF2": [0.8, 0.6, 0.5], "optB88-vdW": [0.1, 0.0, 0.0], "spread": [3.7, 2.9, 2.4]}}]}, "notes_on_the_results": {"doubts": ["The program warned of the electronic state or energy of the layer alone (density in vacuum)."]}}, "on_the_layer_with_one_molecule_missing": {"doubts": ["Some of these results are doubtful; see the notes after them."], "the_layer_alone": {"room_above_the_roomiest_site_Å": 3.6, "work_function_eV": 3.14, "dipole_e_Å": -0.61}, "binding": {"doubts": ["Some of these results are doubtful; see the notes after them."], "value": {"quantity": "adsorption energy of the whole precursor, which is negative where it binds", "eV": {"r²SCAN+rVV10": -4.96, "optB88-vdW": -4.38, "rev-vdW-DF2": -4.0}, "agreement": "The slab's 3 methods with dispersion agree on the sign, and span 0.96 eV, or 19% of r²SCAN+rVV10's value."}, "held_by": "bonding of its F to the face's Ti and bonding of its Mo to the face's N", "shortest_distances_Å": {"its F to the face's Ti": 1.99}, "height_of_its_Mo_above_the_undisturbed_layer's_highest_heavy_atom_Å": -2.6, "bader_charge_of_the_bound_molecule_e": -1.85, "notes": ["optB88-vdW's values are less sure, since the program warned of the bound precursor (density in vacuum).", "rev-vdW-DF2's values are less sure, since the program warned of the bound precursor and the layer alone (density in vacuum)."], "notes_on_the_results": {"doubts": ["The program warned of the electronic state or energy of the bound precursor (density in vacuum)."]}}, "reactions": [{"sort": "scission of its Mo–F bond", "equation": "MoF₆ → MoF₅* + F*"}], "not_searched": ["No further reaction was searched, since in the learned potential the precursor reacts freely with the face itself."], "note_on_the_rates": "The bound precursor hardly leaves at these temperatures, so its metal is taken up however slowly it then reacts.", "rates": {"celsius": [250, 400, 550], "gas_pressure_Pa": 10, "log10_collisions_with_a_site_per_second": [4.2, 4.1, 4.1], "the_whole_molecule": {"vibrations": "estimated", "entropy_of_adsorption_J_per_mol_K_at_400_C_and_1_bar": -189, "desorption": {"log10_prefactor_per_second_at_400_C": 17.8, "arrhenius_activation_energy_eV_at_400_C": {"r²SCAN+rVV10": 4.89, "rev-vdW-DF2": 3.93, "optB88-vdW": 4.31}, "log10_rate_constant_per_second": {"r²SCAN+rVV10": [-29.4, -18.8, -12.2], "rev-vdW-DF2": [-20.1, -11.7, -6.3], "optB88-vdW": [-23.8, -14.5, -8.6], "spread": [9.3, 7.1, 5.9]}}, "log10_share_of_sites_taken_if_it_did_not_react": {"r²SCAN+rVV10": [0.0, 0.0, 0.0], "rev-vdW-DF2": [0.0, 0.0, 0.0], "optB88-vdW": [0.0, 0.0, 0.0], "spread": [0.0, 0.0, 0.0]}}, "reactions": [{"equation": "MoF₆ → MoF₅* + F*"}]}, "notes_on_the_results": {"doubts": ["The program warned of the electronic state or energy of the layer alone (density in vacuum)."]}}, "run_times": ["annealing of the layer with the learned potential PET-MAD and D3(BJ), 2 runs (220 to 235 atoms): 536 to 1,223 s each on 16 vCPUs (AMD EPYC, Intel Xeon).", "search for the precursor's poses on the layer with the learned potential PET-MAD and D3(BJ), 2 runs (227 to 242 atoms): 1,087 to 1,874 s each on 16 vCPUs (AMD EPYC).", "search for the precursor's reaction in the layer with the learned potential PET-MAD and D3(BJ), 2 runs (227 to 242 atoms): 2,941 to 4,635 s each on 16 vCPUs (AMD EPYC, Intel Xeon).", "r²SCAN+rVV10 relaxation of a molecule in the DFT code, with the learned potential PET-MAD choosing the steps (7 atoms): 32 s on 8 vCPUs (AMD EPYC).", "r²SCAN+rVV10 single point of a molecule in the DFT code, with a search for lower electronic states (7 atoms): 32 s on 8 vCPUs (AMD EPYC).", "r²SCAN+rVV10 relaxation, with the learned potential PET-MAD choosing the steps, 9 runs (220 to 242 atoms): 94 to 2,939 s each on 16 vCPUs (AMD EPYC, Intel Xeon).", "anneals by molecular dynamics, and relaxations with a learned potential, and not DFT, 4 runs (227 to 242 atoms): 142 to 213 s each on one shared H100.", "r²SCAN+rVV10 single point, with a search for lower electronic states, 7 runs (220 to 242 atoms): 996 to 6,129 s each on 16 vCPUs (AMD EPYC, Intel Xeon).", "r²SCAN+rVV10 relaxation, with the learned potential PET-MAD choosing the steps, 2 runs (227 to 242 atoms): 1,491 to 6,049 s each on 32 vCPUs (Intel Xeon).", "r²SCAN+rVV10 single point, with a search for lower electronic states, 4 runs (227 to 242 atoms): 629 to 2,342 s each on 32 vCPUs (AMD EPYC, Intel Xeon).", "r²SCAN+rVV10 search for a saddle in the DFT code, with the learned potential PET-MAD choosing the steps, 4 runs (227 to 242 atoms): 1,027 to 7,445 s each on 16 vCPUs (AMD EPYC, Intel Xeon).", "r²SCAN+rVV10 search for a saddle in the DFT code, with the learned potential PET-MAD choosing the steps (242 atoms): 9,468 s on 32 vCPUs (Intel Xeon).", "rev-vdW-DF2 single point, with a search for lower electronic states, 3 runs (220 to 235 atoms): 370 to 1,015 s each on 16 vCPUs (AMD EPYC).", "optB88-vdW single point, with a search for lower electronic states, 3 runs (220 to 235 atoms): 744 to 2,528 s each on 16 vCPUs (AMD EPYC, Intel Xeon).", "rev-vdW-DF2 single point of a molecule in the DFT code, with a search for lower electronic states (7 atoms): 16 s on 8 vCPUs (AMD EPYC).", "optB88-vdW single point of a molecule in the DFT code, with a search for lower electronic states (7 atoms): 19 s on 8 vCPUs (AMD EPYC).", "rev-vdW-DF2 single point, with a search for lower electronic states, 5 runs (227 to 242 atoms): 314 to 682 s each on 32 vCPUs (AMD EPYC, Intel Xeon).", "optB88-vdW single point, with a search for lower electronic states, 5 runs (227 to 242 atoms): 338 to 939 s each on 32 vCPUs (AMD EPYC, Intel Xeon).", "a run of the DFT code that needed more memory (227 atoms): 1,227 s on 16 vCPUs (Intel Xeon)."]}